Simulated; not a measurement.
{"formula": "Cs3Bi2Br9", "space_group": "P-3m1", "property": "point defect", "of": {"defect": "Ba on Cs's site", "site": ["Cs", "1a", 0, 0, 0]}, "method": {"name": "r²SCAN+rVV10 supercell at one k-point, searched from several starting structures in PBEsol, corrected for its size, and set against HSE06's band edges", "program": "VASP 6.6.1, with our DFT code for the band edges and the permittivity, and pydefect 0.10.1 for the correction"}, "notes": ["Only the nearest neighbours are listed, so longer bonds may be left out.", "The remaining notes are on the crystal's structure and ground state.", "Without spin–orbit coupling, the gap in r²SCAN+rVV10 of a compound of Pb, Bi or Po can be far wider than the real one, as it is in PbTe and Bi₂Te₃.", "With spin–orbit coupling a gap in r²SCAN+rVV10 is usually too narrow, so it needn't be nearer the real one than the gap without."], "caution": "Some of these results are doubtful; see the notes after them.", "structure": {"cell": {"a": 7.896, "c": 9.798}, "sites": [["Cs", "1a", 0, 0, 0], ["Cs", "2d", "1/3", "2/3", 0.336], ["Bi", "2d", "1/3", "2/3", 0.8068], ["Br", "3e", 0.5, 0, 0], ["Br", "6i", 0.1638, 0.8362, 0.6593]], "relaxed_in": "r²SCAN+rVV10", "starting_structure": "a measured one from the Crystallography Open Database"}, "values": {"stable_charges": null, "transition_levels": null, "formation_energy_with_fermi_level_at_valence_band_top_eV": null, "formation_energy_with_fermi_level_in_mid_gap_eV": null}, "ground_state": {"method": "r²SCAN+rVV10", "program": "our DFT code", "energy_above_hull_meV_per_atom": 0, "magnetic_order": "none"}, "notes_on_the_results": {"notes": ["Charges from +1 to −1 were calculated, in a supercell of 56 atoms whose images lie 9.8 Å apart. There, at one mean-value k-point, away from Γ, VASP relaxed eleven defect structures with PBEsol, and then, with r²SCAN+rVV10, the best at each charge that the defect held. A relaxation stops, often at its first step in the second functional, once it is predicted to gain under 4 meV more in the first or 8 meV in the second, and that gain is counted. One that runs out of steps may have up to 50 meV left. The size correction (after Kumagai and Oba) uses a static permittivity taken as 9.5 to 9.7 by axis. In our DFT code's perturbation theory with r²SCAN a polar vibration is too near zero in frequency to fix the permittivity, and that vibration is taken as real and very soft. Of two sites it is on the one that is lowest at a charge of +1, by 0.17 eV in PBEsol. Its other charges were started only there, and on another site its levels may differ.", "The band edges are HSE06's, by our DFT code, 3.1 eV apart. Aligned by the mean electrostatic potential, HSE06's valence-band top lies 0.24 eV below r²SCAN+rVV10's, and its conduction-band bottom 0.14 eV above r²SCAN+rVV10's, whose gap is 2.75 eV with the supercell's settings. These values leave out spin–orbit coupling, which narrows the ground state's gap by 0.85 eV. Unless it is said below, a deep level stays put while those edges move, so its depth changes by that edge's shift.", "The defect's levels aren't settled, since at a charge of 0 and −1 the whole cell rearranged. Started from the same rearrangement, the perfect supercell gains nothing that matters in PBEsol, so the rearrangement is the defect's own, and reaches too far for this cell.", "The study goes on without counting those runs of the defect, so none of the numbers below is settled. That leaves no calculated state at a charge of 0 and −1, though one there may be stable. It may lie far lower, so any formation energy below may be far too high, and any charge beyond those that were calculated is a guess. As the Fermi level rises through the gap, the defect's charge goes from +1 to 0. (+1/0) isn't settled: at a charge of 0, a state that holds its electron may be missing. It isn't known whether the defect can turn negative.", "At a charge of +1, it has 9 Br at 3.36 to 4.07 Å, where Cs had 12 Br at 3.95 to 4.02 Å (of which 3 Br are now 4.69 to 4.85 Å away), and lies 0.6 Å off the site, and 2 Br atoms have moved 0.8 Å towards the defect's site.", "Formation energy, not settled: 0.66 eV with the Fermi level in mid-gap (−0.90 eV at the valence-band top and 2.17 eV or less at the conduction-band bottom), under the conditions of growth that favour the defect most, with chemical potentials, counted from the elements at 0 K, of −5.49 eV for Ba and −3.37 eV for Cs, in equilibrium with elemental Bi, solid CsBi₂Br₇ from the Materials Project and solid BaBr₂ from the Materials Project. Where the energy is below zero, the defect would form until it had moved the Fermi level.", "At a charge of +1, 0 and −1 at least one starting structure didn't settle, or rearranged the whole cell, and is left out. Not every starting structure settled in the search for a distortion that traps an electron at a charge of +1, so a lower state at a charge of 0 may have been missed. At a charge of −1 the extra electrons spread widely from each of the search's usual starting structures that settled in PBEsol, whose conduction band lies too low. So four distorted starting structures were relaxed again at a k-point where that band lies 0.16 eV higher. None gave a settled structure with those electrons localised in the gap. A DX centre isn't ruled out.", "These further numbers aren't settled. States at a charge of 0 and −1 aren't counted, since the whole cell rearranged. If they are counted, then by r²SCAN+rVV10's own states, at +1, 0 and −1, (+1/0) lies 0.51 eV below the conduction-band bottom, and (0/−1) lies 0.03 eV below the conduction-band bottom. A carrier in a wide orbital is counted from its band edge there, and moves with it from r²SCAN to HSE06. The energy of so spread an electron depends on the cell. At its one k-point, the perfect crystal's lowest empty level lies 0.25 eV above the conduction-band bottom.", "Another form of this crystal is 4 meV per atom lower, so this one may be unstable to a distortion that this supercell can't hold."], "on_the_method": {"known_error": "Twenty donors' levels were 0.15 eV from measured ones on average, but the seven deeper than 0.1 eV were 0.4 off and the worst 1.4; formation energies were 0.5 eV off for Schottky and Frenkel pairs, nearly all in halides, and a like calculation of neutral oxygen vacancies was 0.8 eV off."}}, "run_times": {"this_property": ["Our DFT code, r²SCAN single point, 2 runs (14 atoms): 8 s (18 k-points) and 23 s (100 k-points) on 4 vCPUs (AMD EPYC).", "Our DFT code, r²SCAN single point with band energies (14 atoms, 18 k-points, bands at 45 k-points): 11 s on 16 vCPUs (AMD EPYC).", "Our DFT code, r²SCAN single point with band energies (14 atoms, 18 k-points, bands at 15 k-points): 18 s on 4 vCPUs (AMD EPYC).", "Our DFT code, HSE06 single point with band energies (14 atoms, 18 k-points, bands at 2 k-points): 85 s on 16 vCPUs (Intel Xeon).", "Our DFT code, r²SCAN single point with band energies (14 atoms, 36 k-points, bands at 4 k-points): 14 s on 4 vCPUs (Intel Xeon).", "Our DFT code, r²SCAN DFPT Γ-point phonons, permittivity and Born charges with their ground state (14 atoms, 36 k-points, further k-points of its own for the field's response): 56 s on 16 vCPUs (Intel Xeon).", "pydefect, finite-size charge corrections, 15 runs: 2 to 6 s each on 4 vCPUs (AMD EPYC), summing to 41 s.", "Its runs, timed or not, include those on the perfect crystal, and any on an element, but not those behind its hull of competing phases."]}}